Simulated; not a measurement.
{"formula": "In7Ga3Sn2", "space_group": "P2/m", "property": "Mössbauer parameters", "of": {"nucleus": "119Sn"}, "method": {"name": "r²SCAN", "program": "dft", "known_error": "In our tests its isomer shifts missed 27 measured ones by 0.12 mm/s on average, and its splittings were typically a quarter off, and too large for tin(II)."}, "notes": ["The parameters are for atoms at rest. Velocities are for the γ ray of 23.87 keV. The splitting has the sign of eQVzz, for the excited level's tabulated quadrupole moment Q of −132 mb (Stone, IAEA, INDC(NDS)-0833, 2021).", "The isomer shift is against CaSnO₃ or SnO₂, from the density at the nucleus by a straight line that is fitted to the measured shifts of 27 sites. How well it ranks similar crystals hasn't been tested.", "Spin–orbit coupling is left out, which can move the gradients at and beside In and Sn. In our tests it moved some heavy elements' by next to nothing, and Bi's in Bi₂Se₃ by over half.", "The remaining notes are on the crystal's structure and ground state.", "r²SCAN puts grey tin, the reference for Sn, about 0.1 eV per atom too far below white tin, the metal (against the real difference in Mehl et al., arXiv:2010.07168). So a metal's formation energy can be about 0.1 eV too high for each Sn atom, as our fit to measured intermetallics also finds, with a wide scatter. That changes its energy above the hull only where elemental Sn is a competing phase."], "caution": "The crystal's structure or ground state is in some doubt; see the notes after the results.", "values": {"sites": {"Sn": {"isomer_shift_mm_per_s": 2.47, "quadrupole_splitting_mm_per_s": -0.63, "Vzz_1e21_V_per_m2": 7.47, "asymmetry": 0.25, "Vzz_axis": "at 74° to its shortest bond (to Ga)"}}}, "structure": {"cell": {"a": 8.643, "b": 4.259, "c": 9.795, "beta": 117.15}, "sites": [["In", "1a", 0, 0, 0], ["In", "2m", 0.3198, 0, 0.7895], ["In", "2n", 0.067, 0.5, 0.79], ["In", "2n", 0.2566, 0.5, 0.5129], ["Ga", "1e", 0.5, 0.5, 0], ["Ga", "2m", 0.4649, 0, 0.3621], ["Sn", "2n", 0.3063, 0.5, 0.1676]], "relaxed_in": "r²SCAN", "starting_structure": "a calculated one from the Alexandria database"}, "ground_state": {"method": "r²SCAN", "program": "dft", "energy_above_hull_meV_per_atom": 80, "magnetic_order": "none"}, "notes_on_the_results": {"notes": ["At Sn, a coarser mesh of k-points changes the quadrupole splitting by 0.04 mm/s.", "By Löwdin's projections, Sn's valence shell holds 1.41 s and 2.35 p electrons, of which the p orbital along the axis of Vzz holds 0.74 electrons, and the two across it 0.81 each on average. These counts move charge from anions to cations, so they compare only between sites with like neighbours, and to about 0.03 electron. In our tests an imbalance of under 0.2 electron followed the gradient poorly. In a few test crystals an s electron was worth about +3.6 mm/s of shift, and a p electron −0.4.", "The remaining notes are on the crystal's structure and ground state.", "The crystal's relaxation moved far from the starting structure."]}, "run_times": {"this_property": ["r²SCAN single point with electric field gradients, 2 runs (12 atoms): 7 s (270 k-points) and 18 s (600 k-points) on 16 vCPUs (AMD EPYC).", "r²SCAN single point (12 atoms, 270 k-points): 13 s on 16 vCPUs (AMD EPYC).", "Together these used 10 vCPU-minutes."]}}